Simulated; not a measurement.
{"formula": "GeTe", "space_group": "Fm-3m", "property": "thermal expansion", "method": {"name": "the quasi-harmonic approximation to first order (Grüneisen's relation), by finite displacements in r²SCAN+rVV10", "program": "The DFT code for the forces and stresses, with our own scripts for the phonons and their sums", "known_error": "In our test of r²SCAN on 31 insulators without moments, mostly simple and all bonded in three dimensions, which left out unsettled results, the mean coefficient near 300 K was typically 9% from the measured one, and nine in ten were within 20%."}, "notes": ["Wavevectors q are in the reciprocal axes of the conventional cell.", "The values leave out spin–orbit coupling.", "The remaining notes are on the crystal's structure and ground state.", "A real form can lie above another if it is made at high pressure or temperature. DFT can also misrank two forms, as r²SCAN puts rutile above anatase, and hcp Co above bcc.", "With spin–orbit coupling a gap in r²SCAN+rVV10 is usually too narrow, so it needn't be nearer the real one than the gap without."], "caution": "Some of these results are doubtful; see the notes after them.", "values": {"mean_linear_expansion_at_300_K_1e-6_per_K": null}, "structure": {"cell": {"a": 5.945}, "sites": [["Ge", "4a", 0, 0, 0], ["Te", "4b", 0.5, 0.5, 0.5]], "relaxed_in": "r²SCAN+rVV10", "starting_structure": "a calculated one from the Materials Project"}, "ground_state": {"method": "r²SCAN+rVV10", "program": "dft", "energy_above_hull_meV_per_atom": 49, "magnetic_order": "none"}, "notes_on_the_results": {"notes": ["There is no quasi-harmonic expansion, since in the learned potentials PET-OMAD, PET-MAD and PET-OMat, which relax the structure in place of DFT, the crystal has imaginary modes of 63i, 99i and 91i cm⁻¹ at rest or under a slight strain, and in DFT too a frozen phonon at q = (0, 0, 0) that moves Ge the furthest lowers its energy, by 15.8 meV per atom with nothing relaxed.", "Its harmonic spectrum, by frozen waves, isn't settled, since in the runs for the forces the crystal didn't keep the energy or the gap with which it relaxed. So its stability isn't known, and the same may have spoilt the numbers here.", "The remaining notes are on the crystal's structure and ground state.", "The crystal lies 49 meV per atom above another structure of this formula, one from Alexandria in space group R-3m, whose strongest bonds, judged by their lengths, form layers.", "In r²SCAN+rVV10, a gap as narrow as this crystal's is often half the real one, or less."]}, "run_times": {"this_property": ["The learned potential PET-OMAD, relaxation, and quasi-harmonic phonons in supercells (2-atom unit cell): 24 s on 4 vCPUs (Intel Xeon).", "The learned potential PET-MAD, relaxation, and quasi-harmonic phonons in supercells (2-atom unit cell): 26 s on 4 vCPUs (Intel Xeon).", "The learned potential PET-OMat, relaxation, and quasi-harmonic phonons in supercells (2-atom unit cell): 23 s on 4 vCPUs (Intel Xeon).", "The learned potential PET-MAD, search for soft phonons and shears in small supercells, with nothing relaxed (2-atom unit cell, 11 irreducible q-points): 19 s on 4 vCPUs (Intel Xeon).", "The learned potential PET-OMat, search for soft phonons and shears in small supercells, with nothing relaxed (2-atom unit cell, 11 irreducible q-points): 14 s on 4 vCPUs (Intel Xeon).", "r²SCAN+rVV10 single point (2 atoms, 9×9×9 k-mesh): 5 s on 4 vCPUs (AMD EPYC).", "Together these used 7.4 vCPU-minutes."]}}